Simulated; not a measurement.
{"formula": "YScFe4B4", "space_group": "P4/mmm", "property": "magnetic ground state among collinear orders", "method": {"name": "r²SCAN", "program": "dft", "known_error": "On metals of V to Ni other than oxides and halides in our tests, it told rightly whether a magnet has a net moment or is an antiferromagnet in 82 of 96, made strong magnets' net moments 14% too large on average, and gave moments to 13 of 22 that have no magnetic order. Its competing phases and elements may have used any of our builds. Put on one zero, their energies agreed within 0.13 meV per atom in nine of ten, but about one magnetic run in fifty ended in another state."}, "notes": ["The moments are spins alone, and a site's is that within a sphere whose radius is about 0.4 of its atom's shortest bond.", "A label such as B1 counts that element's sites, in the structure's order.", "r²SCAN puts the magnetic metals Cr, Fe and Co too low in energy beside many of their compounds, so one that has been made can seem unstable, most of all where that element is among its competing phases.", "Plain r²SCAN's moments in the antiferromagnetic metals that we tested were about right where the measured ones are large, but 1 to 2 μB too high where those are about 2 μB or less. Plain r²SCAN also gives moments, small or large, to many metals that have no magnetic order."], "caution": "Some of these results are doubtful; see the notes after them.", "values": {"magnetic_order": "antiferromagnetic", "kind_of_order_is_decided_in_this_method": true, "net_moment_μB_per_formula_unit": 0.0, "site_moments_μB": {"Y": [0.06, -0.06], "Fe": [1.85, -1.85], "B1": [0.1, -0.1], "B2": [0.13, -0.13]}, "list_of_orders": [{"order": "the ground state's order (spins opposed in none of the Fe–Fe pairs at 2.42 Å, all at 4.53 Å and none at 5.00 Å)", "energy_meV_per_magnetic_atom": -4.9}, {"order": "parallel spins", "energy_meV_per_magnetic_atom": 0}, {"order": "spins opposed in none of the Fe–Fe pairs at 2.42 Å, all at 4.53 Å and all at 5.00 Å", "energy_meV_per_magnetic_atom": 4.0}, {"order": "spins opposed in none of the Fe–Fe pairs at 2.42 Å, none at 4.53 Å and all at 5.00 Å", "energy_meV_per_magnetic_atom": 7.8}, {"order": "spins opposed in all of the Fe–Fe pairs at 2.42 Å, all at 4.53 Å and none at 5.00 Å", "energy_meV_per_magnetic_atom": 293}]}, "structure": {"cell": {"a": 3.422, "c": 9.544}, "sites": [["Y", "1a", 0, 0, 0], ["Sc", "1d", 0.5, 0.5, 0.5], ["Fe", "4i", 0, 0.5, 0.2634], ["B", "2g", 0, 0, 0.4034], ["B", "2h", 0.5, 0.5, 0.1377]], "relaxed_in": "r²SCAN", "starting_structure": "a calculated one, made by putting other elements into a structure from the Materials Project or the Crystallography Open Database and relaxing it with the learned potential PET-OMat"}, "ground_state": {"method": "r²SCAN", "program": "dft", "energy_above_hull_meV_per_atom": 60}, "notes_on_the_results": {"notes": ["By their coarse meshes of k-points, the list's energies can be several meV off.", "Spins are parallel out to 3.42 Å, and opposed in all of the Fe–Fe pairs at 4.52 Å and in none at 4.84 Å. The spins form (001) layers 4.5 to 5.0 Å apart, two up and two down.", "This is the lowest state found from 19 collinear starts. The list's distances and energies, per Fe, are from rougher runs with fewer k-points, on the structure relaxed from parallel spins. With the two compared states relaxed and with the full k-points, this state lies 6.4 meV per Fe below parallel spins. The list leaves out further states, from +246 up."]}}